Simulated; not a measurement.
{"series": "the vacancy at site 75 in a stack of amorphous Al₂O₃ on amorphous InGaZnO₄, and in stacks made from the same glass, by the channel's share of In among In and Ga", "what_changes": "the channel's share of In among In and Ga, and with it the glass's own bonds and built-in field, as it rearranged when its cations were replaced. So a change between members is partly an accident of this small cell, and needn't have the sign of the mean over a film", "about": "These values are gathered from the members' own records, and the series may have further members that aren't given here. A pair of members is compared in the methods that have both. The methods disagree on it if two put it in opposite orders, each by more than any stated margin, and it's otherwise too close to tell if one is within that margin. Signs are counted likewise. A percentage is null where the mean size is within the margin. Agreement between methods doesn't show that they're right.", "quantities": [{"quantity": "the level +2/+1, in eV over the valence edge that each member names", "methods_and_checks": ["Plane-wave PAW DFT, with waves that fade out about a cutoff of 510 eV and end at 561, the one k-point (¼, ¼, ¼) and 0.01 eV of Gaussian smearing. The meta-GGA r²SCAN and the screened hybrid HSE06 each relaxed all the atoms, at a fixed lattice. Each cell is a periodic stack of 200 to 350 atoms or so, and a charge's images are corrected for in a model of layered dielectrics. Each charge has the lowest form that a search found near that site with the charge kept at the defect. Where a level lies outside the stack's gap, one of its charges is only metastable, and may lie several eV over a form that gives its carrier to the bands. A layer's band edges are calculated apart, in the same functional on a k-mesh, and lined up by the potential at its inner atoms. They are the bulk material's, and lack a thin layer's confinement, though a monolayer's are those of the lone sheet. A crystal's have r²SCAN's shift from spin–orbit coupling, which nothing else has, and a glass's lie in the tails of its bands. Against 10 measured levels of dangling bonds at Si and SiC under SiO₂, HSE06 was 0.58 eV off on average (28% of the gap). That failed our check, as it did no better between like cases than predicting no change. On Si its +1/0 levels were on average 0.31 eV too low (28%), and its 0/−1 levels 0.13 eV too high (12%). On SiC those of a C adatom over a second-layer C, which may not be the measured centre, were 2.01 eV too high (62%). Against 46 measured levels of main-group defects in bulk crystals, placed in the middle of such stacks' channels, HSE06 gave a value for 43, and was 0.13 eV off on average (7% of the gap). That missed our marks, but beat predicting no change between like cases. Against 24 measured levels of transition metals placed likewise, HSE06 was 0.18 eV off on average (13% of the gap). That passed our check. Against 9 measured levels in insulators, which are less surely assigned, HSE06 gave a value for 7, and was 0.54 eV off on average (8% of the insulator's calculated gap), mostly too low. That missed our marks, but beat predicting no change between like cases. Against 36 measured valence offsets at insulators, HSE06 was 0.73 eV off on average (36% of their size), mostly too low. That missed our marks, but beat predicting no change between like cases. HSE06's isotropic hyperfine couplings were a median of 22% from 9 measured ones. That missed our marks, but beat predicting no change between like cases. No vacancy was annealed. An ionic glass can close up around an ionised one, so charge +2 may reach lower forms, which would raise its levels. In two bulk cells of amorphous IGZO, anneals gained 0.5 to 0.9 eV, though much of that may have been the glass's own ageing."], "members": [{"member": "25%: a vacancy of O, 4.9 Å into the amorphous InGa₃Zn₂O₈ from interface 1, amorphous InGa₃Zn₂O₈ under amorphous Al₂O₃ (at O75, which was bonded to one Ga, one In and one Zn), from the valence edge of amorphous InGa₃Zn₂O₈", "note": "In HSE06 these two charges are never the lowest together.", "HSE06": 2.71, "HISS": 3.31, "TASK": 2.07, "r²SCAN": 1.76}, {"member": "50%: a vacancy of O, 6.4 Å into the amorphous InGaZnO₄ from interface 1, amorphous InGaZnO₄ under amorphous Al₂O₃ (at O75, which was bonded to two In and two Zn), from the valence edge of amorphous InGaZnO₄", "note": "In HSE06 these two charges are never the lowest together. In HSE06's charge +2 every held start rebonded, so that the defect left the site at which it was made, or spread into the glass. A level to a charge that stayed includes that rearrangement, which needn't be undone when the carrier returns. A cell of twice the area moves HSE06's energy of charge +2 by +0.22 eV, so the values aren't converged to better than that.", "HSE06": 3.53, "HISS": 4.22, "TASK": 3.26}], "agreement": {"margin": 0.05, "HISS against HSE06": {"on_each_member's_sign": {"agree": 2, "disagree": 0}, "on_each_pair's_order": {"agree": 1, "disagree": 0}, "mean_difference": 0.645, "mean_absolute_difference_as_percent_of_the_mean_size": 20.7, "mean_absolute_difference_in_changes_between_members_as_percent_of_their_mean_size": 11.0}, "TASK against HSE06": {"on_each_member's_sign": {"agree": 2, "disagree": 0}, "on_each_pair's_order": {"agree": 1, "disagree": 0}, "mean_difference": -0.455, "mean_absolute_difference_as_percent_of_the_mean_size": 14.6, "mean_absolute_difference_in_changes_between_members_as_percent_of_their_mean_size": 45.1}}}, {"quantity": "the level +2/0, in eV over the valence edge that each member names", "methods_and_checks": ["Plane-wave PAW DFT, with waves that fade out about a cutoff of 510 eV and end at 561, the one k-point (¼, ¼, ¼) and 0.01 eV of Gaussian smearing. The meta-GGA r²SCAN and the screened hybrid HSE06 each relaxed all the atoms, at a fixed lattice. Each cell is a periodic stack of 200 to 350 atoms or so, and a charge's images are corrected for in a model of layered dielectrics. Each charge has the lowest form that a search found near that site with the charge kept at the defect. Where a level lies outside the stack's gap, one of its charges is only metastable, and may lie several eV over a form that gives its carrier to the bands. A layer's band edges are calculated apart, in the same functional on a k-mesh, and lined up by the potential at its inner atoms. They are the bulk material's, and lack a thin layer's confinement, though a monolayer's are those of the lone sheet. A crystal's have r²SCAN's shift from spin–orbit coupling, which nothing else has, and a glass's lie in the tails of its bands. Against 10 measured levels of dangling bonds at Si and SiC under SiO₂, HSE06 was 0.58 eV off on average (28% of the gap). That failed our check, as it did no better between like cases than predicting no change. On Si its +1/0 levels were on average 0.31 eV too low (28%), and its 0/−1 levels 0.13 eV too high (12%). On SiC those of a C adatom over a second-layer C, which may not be the measured centre, were 2.01 eV too high (62%). Against 46 measured levels of main-group defects in bulk crystals, placed in the middle of such stacks' channels, HSE06 gave a value for 43, and was 0.13 eV off on average (7% of the gap). That missed our marks, but beat predicting no change between like cases. Against 24 measured levels of transition metals placed likewise, HSE06 was 0.18 eV off on average (13% of the gap). That passed our check. Against 9 measured levels in insulators, which are less surely assigned, HSE06 gave a value for 7, and was 0.54 eV off on average (8% of the insulator's calculated gap), mostly too low. That missed our marks, but beat predicting no change between like cases. Against 36 measured valence offsets at insulators, HSE06 was 0.73 eV off on average (36% of their size), mostly too low. That missed our marks, but beat predicting no change between like cases. HSE06's isotropic hyperfine couplings were a median of 22% from 9 measured ones. That missed our marks, but beat predicting no change between like cases. No vacancy was annealed. An ionic glass can close up around an ionised one, so charge +2 may reach lower forms, which would raise its levels. In two bulk cells of amorphous IGZO, anneals gained 0.5 to 0.9 eV, though much of that may have been the glass's own ageing."], "members": [{"member": "25%: a vacancy of O, 4.9 Å into the amorphous InGa₃Zn₂O₈ from interface 1, amorphous InGa₃Zn₂O₈ under amorphous Al₂O₃ (at O75, which was bonded to one Ga, one In and one Zn), from the valence edge of amorphous InGa₃Zn₂O₈", "HSE06": 2.71, "HISS": 3.31, "TASK": 2.02, "r²SCAN": 1.79}, {"member": "50%: a vacancy of O, 6.4 Å into the amorphous InGaZnO₄ from interface 1, amorphous InGaZnO₄ under amorphous Al₂O₃ (at O75, which was bonded to two In and two Zn), from the valence edge of amorphous InGaZnO₄", "note": "In HSE06's charge +2 every held start rebonded, so that the defect left the site at which it was made, or spread into the glass. A level to a charge that stayed includes that rearrangement, which needn't be undone when the carrier returns. A cell of twice the area moves HSE06's energy of charge +2 by +0.22 eV, so the values aren't converged to better than that.", "HSE06": 2.97, "HISS": 3.55, "TASK": 2.47, "r²SCAN": 2.11}, {"member": "75%: a vacancy of O, 6.7 Å into the amorphous In₃GaZn₂O₈ from interface 2, amorphous In₃GaZn₂O₈ over amorphous Al₂O₃ (at O75, which was bonded to four In), from the valence edge of amorphous In₃GaZn₂O₈", "note": "In HSE06's charge +2 every held start rebonded, so that the defect left the site at which it was made, or spread into the glass. A level to a charge that stayed includes that rearrangement, which needn't be undone when the carrier returns. In charge +2 the atoms ended in different forms in HSE06 and r²SCAN, so part of their difference is one of structure. In HSE06's charge +2 the atoms that have moved or rebonded reach nearly or right across the cell, so that form may need its own periodic images. ", "HSE06": 2.86, "HISS": 3.55, "TASK": 1.9, "r²SCAN": 1.94}], "agreement": {"margin": 0.05, "HISS against HSE06": {"on_each_member's_sign": {"agree": 3, "disagree": 0}, "on_each_pair's_order": {"agree": 2, "disagree": 0, "too_close_to_tell": 1}, "mean_difference": 0.623, "mean_absolute_difference_as_percent_of_the_mean_size": 21.9, "mean_absolute_difference_in_changes_between_members_as_percent_of_their_mean_size": 42.3}, "TASK against HSE06": {"on_each_member's_sign": {"agree": 3, "disagree": 0}, "on_each_pair's_order": {"agree": 2, "disagree": 1}, "mean_difference": -0.717, "mean_absolute_difference_as_percent_of_the_mean_size": 25.2, "mean_absolute_difference_in_changes_between_members_as_percent_of_their_mean_size": 176.9}, "r²SCAN against HSE06": {"on_each_member's_sign": {"agree": 3, "disagree": 0}, "on_each_pair's_order": {"agree": 3, "disagree": 0}, "mean_difference": -0.9, "mean_absolute_difference_as_percent_of_the_mean_size": 31.6, "mean_absolute_difference_in_changes_between_members_as_percent_of_their_mean_size": 23.1}}}, {"quantity": "the level +1/0, in eV over the valence edge that each member names", "methods_and_checks": ["Plane-wave PAW DFT, with waves that fade out about a cutoff of 510 eV and end at 561, the one k-point (¼, ¼, ¼) and 0.01 eV of Gaussian smearing. The meta-GGA r²SCAN and the screened hybrid HSE06 each relaxed all the atoms, at a fixed lattice. Each cell is a periodic stack of 200 to 350 atoms or so, and a charge's images are corrected for in a model of layered dielectrics. Each charge has the lowest form that a search found near that site with the charge kept at the defect. Where a level lies outside the stack's gap, one of its charges is only metastable, and may lie several eV over a form that gives its carrier to the bands. A layer's band edges are calculated apart, in the same functional on a k-mesh, and lined up by the potential at its inner atoms. They are the bulk material's, and lack a thin layer's confinement, though a monolayer's are those of the lone sheet. A crystal's have r²SCAN's shift from spin–orbit coupling, which nothing else has, and a glass's lie in the tails of its bands. Against 10 measured levels of dangling bonds at Si and SiC under SiO₂, HSE06 was 0.58 eV off on average (28% of the gap). That failed our check, as it did no better between like cases than predicting no change. On Si its +1/0 levels were on average 0.31 eV too low (28%), and its 0/−1 levels 0.13 eV too high (12%). On SiC those of a C adatom over a second-layer C, which may not be the measured centre, were 2.01 eV too high (62%). Against 46 measured levels of main-group defects in bulk crystals, placed in the middle of such stacks' channels, HSE06 gave a value for 43, and was 0.13 eV off on average (7% of the gap). That missed our marks, but beat predicting no change between like cases. Against 24 measured levels of transition metals placed likewise, HSE06 was 0.18 eV off on average (13% of the gap). That passed our check. Against 9 measured levels in insulators, which are less surely assigned, HSE06 gave a value for 7, and was 0.54 eV off on average (8% of the insulator's calculated gap), mostly too low. That missed our marks, but beat predicting no change between like cases. Against 36 measured valence offsets at insulators, HSE06 was 0.73 eV off on average (36% of their size), mostly too low. That missed our marks, but beat predicting no change between like cases. HSE06's isotropic hyperfine couplings were a median of 22% from 9 measured ones. That missed our marks, but beat predicting no change between like cases. No vacancy was annealed. An ionic glass can close up around an ionised one, so charge +2 may reach lower forms, which would raise its levels. In two bulk cells of amorphous IGZO, anneals gained 0.5 to 0.9 eV, though much of that may have been the glass's own ageing."], "members": [{"member": "25%: a vacancy of O, 4.9 Å into the amorphous InGa₃Zn₂O₈ from interface 1, amorphous InGa₃Zn₂O₈ under amorphous Al₂O₃ (at O75, which was bonded to one Ga, one In and one Zn), from the valence edge of amorphous InGa₃Zn₂O₈", "note": "In HSE06 these two charges are never the lowest together.", "HSE06": 2.71, "HISS": 3.31, "TASK": 1.96, "r²SCAN": 1.82}, {"member": "50%: a vacancy of O, 6.4 Å into the amorphous InGaZnO₄ from interface 1, amorphous InGaZnO₄ under amorphous Al₂O₃ (at O75, which was bonded to two In and two Zn), from the valence edge of amorphous InGaZnO₄", "note": "In HSE06 these two charges are never the lowest together. In HSE06's charge +2 every held start rebonded, so that the defect left the site at which it was made, or spread into the glass. A level to a charge that stayed includes that rearrangement, which needn't be undone when the carrier returns. A cell of twice the area moves HSE06's energy of charge +2 by +0.22 eV, so the values aren't converged to better than that.", "HSE06": 2.41, "HISS": 2.87, "TASK": 1.68}], "agreement": {"margin": 0.05, "HISS against HSE06": {"on_each_member's_sign": {"agree": 2, "disagree": 0}, "on_each_pair's_order": {"agree": 1, "disagree": 0}, "mean_difference": 0.53, "mean_absolute_difference_as_percent_of_the_mean_size": 20.7, "mean_absolute_difference_in_changes_between_members_as_percent_of_their_mean_size": 46.7}, "TASK against HSE06": {"on_each_member's_sign": {"agree": 2, "disagree": 0}, "on_each_pair's_order": {"agree": 1, "disagree": 0}, "mean_difference": -0.74, "mean_absolute_difference_as_percent_of_the_mean_size": 28.9, "mean_absolute_difference_in_changes_between_members_as_percent_of_their_mean_size": 6.7}}}, {"quantity": "the formation energy of charge +2, in eV, with atoms exchanged with their elements and the Fermi level at the valence edge that each member names", "methods_and_checks": ["Plane-wave PAW DFT, with waves that fade out about a cutoff of 510 eV and end at 561, the one k-point (¼, ¼, ¼) and 0.01 eV of Gaussian smearing. The meta-GGA r²SCAN and the screened hybrid HSE06 each relaxed all the atoms, at a fixed lattice. Each cell is a periodic stack of 200 to 350 atoms or so, and a charge's images are corrected for in a model of layered dielectrics. Each charge has the lowest form that a search found near that site with the charge kept at the defect. Where a level lies outside the stack's gap, one of its charges is only metastable, and may lie several eV over a form that gives its carrier to the bands. A layer's band edges are calculated apart, in the same functional on a k-mesh, and lined up by the potential at its inner atoms. They are the bulk material's, and lack a thin layer's confinement, though a monolayer's are those of the lone sheet. A crystal's have r²SCAN's shift from spin–orbit coupling, which nothing else has, and a glass's lie in the tails of its bands. Against 10 measured levels of dangling bonds at Si and SiC under SiO₂, HSE06 was 0.58 eV off on average (28% of the gap). That failed our check, as it did no better between like cases than predicting no change. On Si its +1/0 levels were on average 0.31 eV too low (28%), and its 0/−1 levels 0.13 eV too high (12%). On SiC those of a C adatom over a second-layer C, which may not be the measured centre, were 2.01 eV too high (62%). Against 46 measured levels of main-group defects in bulk crystals, placed in the middle of such stacks' channels, HSE06 gave a value for 43, and was 0.13 eV off on average (7% of the gap). That missed our marks, but beat predicting no change between like cases. Against 24 measured levels of transition metals placed likewise, HSE06 was 0.18 eV off on average (13% of the gap). That passed our check. Against 9 measured levels in insulators, which are less surely assigned, HSE06 gave a value for 7, and was 0.54 eV off on average (8% of the insulator's calculated gap), mostly too low. That missed our marks, but beat predicting no change between like cases. Against 36 measured valence offsets at insulators, HSE06 was 0.73 eV off on average (36% of their size), mostly too low. That missed our marks, but beat predicting no change between like cases. HSE06's isotropic hyperfine couplings were a median of 22% from 9 measured ones. That missed our marks, but beat predicting no change between like cases. No vacancy was annealed. An ionic glass can close up around an ionised one, so charge +2 may reach lower forms, which would raise its levels. In two bulk cells of amorphous IGZO, anneals gained 0.5 to 0.9 eV, though much of that may have been the glass's own ageing."], "members": [{"member": "25%: a vacancy of O, 4.9 Å into the amorphous InGa₃Zn₂O₈ from interface 1, amorphous InGa₃Zn₂O₈ under amorphous Al₂O₃ (at O75, which was bonded to one Ga, one In and one Zn), from the valence edge of amorphous InGa₃Zn₂O₈", "HSE06": -2.05, "HISS": -2.81, "r²SCAN": 0.1}, {"member": "50%: a vacancy of O, 6.4 Å into the amorphous InGaZnO₄ from interface 1, amorphous InGaZnO₄ under amorphous Al₂O₃ (at O75, which was bonded to two In and two Zn), from the valence edge of amorphous InGaZnO₄", "note": "In HSE06's charge +2 every held start rebonded, so that the defect left the site at which it was made, or spread into the glass. A level to a charge that stayed includes that rearrangement, which needn't be undone when the carrier returns. A cell of twice the area moves HSE06's energy of charge +2 by +0.22 eV, so the values aren't converged to better than that.", "HSE06": -2.91, "HISS": -3.59, "r²SCAN": -0.98}, {"member": "75%: a vacancy of O, 6.7 Å into the amorphous In₃GaZn₂O₈ from interface 2, amorphous In₃GaZn₂O₈ over amorphous Al₂O₃ (at O75, which was bonded to four In), from the valence edge of amorphous In₃GaZn₂O₈", "note": "In HSE06's charge +2 every held start rebonded, so that the defect left the site at which it was made, or spread into the glass. A level to a charge that stayed includes that rearrangement, which needn't be undone when the carrier returns. In charge +2 the atoms ended in different forms in HSE06 and r²SCAN, so part of their difference is one of structure. In HSE06's charge +2 the atoms that have moved or rebonded reach nearly or right across the cell, so that form may need its own periodic images. ", "HSE06": -3.18, "HISS": -4.17, "r²SCAN": -0.97}], "agreement": {"margin": 0.05, "all methods": {"on_each_member's_sign": {"agree": 2, "disagree": 1}, "on_each_pair's_order": {"agree": 2, "disagree": 0, "too_close_to_tell": 1}}, "HISS against HSE06": {"on_each_member's_sign": {"agree": 3, "disagree": 0}, "on_each_pair's_order": {"agree": 3, "disagree": 0}, "mean_difference": -0.81, "mean_absolute_difference_as_percent_of_the_mean_size": 29.9, "mean_absolute_difference_in_changes_between_members_as_percent_of_their_mean_size": 27.4}, "r²SCAN against HSE06": {"on_each_member's_sign": {"agree": 2, "disagree": 1}, "on_each_pair's_order": {"agree": 2, "disagree": 0, "too_close_to_tell": 1}, "mean_difference": 2.1, "mean_absolute_difference_as_percent_of_the_mean_size": 77.3, "mean_absolute_difference_in_changes_between_members_as_percent_of_their_mean_size": 24.8}}}, {"quantity": "the formation energy of charge +1, in eV, with atoms exchanged with their elements and the Fermi level at the valence edge that each member names", "methods_and_checks": ["Plane-wave PAW DFT, with waves that fade out about a cutoff of 510 eV and end at 561, the one k-point (¼, ¼, ¼) and 0.01 eV of Gaussian smearing. The meta-GGA r²SCAN and the screened hybrid HSE06 each relaxed all the atoms, at a fixed lattice. Each cell is a periodic stack of 200 to 350 atoms or so, and a charge's images are corrected for in a model of layered dielectrics. Each charge has the lowest form that a search found near that site with the charge kept at the defect. Where a level lies outside the stack's gap, one of its charges is only metastable, and may lie several eV over a form that gives its carrier to the bands. A layer's band edges are calculated apart, in the same functional on a k-mesh, and lined up by the potential at its inner atoms. They are the bulk material's, and lack a thin layer's confinement, though a monolayer's are those of the lone sheet. A crystal's have r²SCAN's shift from spin–orbit coupling, which nothing else has, and a glass's lie in the tails of its bands. Against 10 measured levels of dangling bonds at Si and SiC under SiO₂, HSE06 was 0.58 eV off on average (28% of the gap). That failed our check, as it did no better between like cases than predicting no change. On Si its +1/0 levels were on average 0.31 eV too low (28%), and its 0/−1 levels 0.13 eV too high (12%). On SiC those of a C adatom over a second-layer C, which may not be the measured centre, were 2.01 eV too high (62%). Against 46 measured levels of main-group defects in bulk crystals, placed in the middle of such stacks' channels, HSE06 gave a value for 43, and was 0.13 eV off on average (7% of the gap). That missed our marks, but beat predicting no change between like cases. Against 24 measured levels of transition metals placed likewise, HSE06 was 0.18 eV off on average (13% of the gap). That passed our check. Against 9 measured levels in insulators, which are less surely assigned, HSE06 gave a value for 7, and was 0.54 eV off on average (8% of the insulator's calculated gap), mostly too low. That missed our marks, but beat predicting no change between like cases. Against 36 measured valence offsets at insulators, HSE06 was 0.73 eV off on average (36% of their size), mostly too low. That missed our marks, but beat predicting no change between like cases. HSE06's isotropic hyperfine couplings were a median of 22% from 9 measured ones. That missed our marks, but beat predicting no change between like cases. No vacancy was annealed. An ionic glass can close up around an ionised one, so charge +2 may reach lower forms, which would raise its levels. In two bulk cells of amorphous IGZO, anneals gained 0.5 to 0.9 eV, though much of that may have been the glass's own ageing."], "members": [{"member": "25%: a vacancy of O, 4.9 Å into the amorphous InGa₃Zn₂O₈ from interface 1, amorphous InGa₃Zn₂O₈ under amorphous Al₂O₃ (at O75, which was bonded to one Ga, one In and one Zn), from the valence edge of amorphous InGa₃Zn₂O₈", "HSE06": 0.66, "HISS": 0.5, "r²SCAN": 1.86}, {"member": "50%: a vacancy of O, 6.4 Å into the amorphous InGaZnO₄ from interface 1, amorphous InGaZnO₄ under amorphous Al₂O₃ (at O75, which was bonded to two In and two Zn), from the valence edge of amorphous InGaZnO₄", "note": "In HSE06's charge +2 every held start rebonded, so that the defect left the site at which it was made, or spread into the glass. A level to a charge that stayed includes that rearrangement, which needn't be undone when the carrier returns. A cell of twice the area moves HSE06's energy of charge +2 by +0.22 eV, so the values aren't converged to better than that.", "HSE06": 0.62, "HISS": 0.63}], "agreement": {"margin": 0.05, "all methods": {"on_each_member's_sign": {"agree": 2, "disagree": 0}, "on_each_pair's_order": {"agree": 0, "disagree": 0, "too_close_to_tell": 1}}, "HISS against HSE06": {"on_each_member's_sign": {"agree": 2, "disagree": 0}, "on_each_pair's_order": {"agree": 0, "disagree": 0, "too_close_to_tell": 1}, "mean_difference": -0.075, "mean_absolute_difference_as_percent_of_the_mean_size": 13.3, "mean_absolute_difference_in_changes_between_members_as_percent_of_their_mean_size": null}}}, {"quantity": "the formation energy of charge 0, in eV, with atoms exchanged with their elements", "methods_and_checks": ["Plane-wave PAW DFT, with waves that fade out about a cutoff of 510 eV and end at 561, the one k-point (¼, ¼, ¼) and 0.01 eV of Gaussian smearing. The meta-GGA r²SCAN and the screened hybrid HSE06 each relaxed all the atoms, at a fixed lattice. Each cell is a periodic stack of 200 to 350 atoms or so, and a charge's images are corrected for in a model of layered dielectrics. Each charge has the lowest form that a search found near that site with the charge kept at the defect. Where a level lies outside the stack's gap, one of its charges is only metastable, and may lie several eV over a form that gives its carrier to the bands. A layer's band edges are calculated apart, in the same functional on a k-mesh, and lined up by the potential at its inner atoms. They are the bulk material's, and lack a thin layer's confinement, though a monolayer's are those of the lone sheet. A crystal's have r²SCAN's shift from spin–orbit coupling, which nothing else has, and a glass's lie in the tails of its bands. Against 10 measured levels of dangling bonds at Si and SiC under SiO₂, HSE06 was 0.58 eV off on average (28% of the gap). That failed our check, as it did no better between like cases than predicting no change. On Si its +1/0 levels were on average 0.31 eV too low (28%), and its 0/−1 levels 0.13 eV too high (12%). On SiC those of a C adatom over a second-layer C, which may not be the measured centre, were 2.01 eV too high (62%). Against 46 measured levels of main-group defects in bulk crystals, placed in the middle of such stacks' channels, HSE06 gave a value for 43, and was 0.13 eV off on average (7% of the gap). That missed our marks, but beat predicting no change between like cases. Against 24 measured levels of transition metals placed likewise, HSE06 was 0.18 eV off on average (13% of the gap). That passed our check. Against 9 measured levels in insulators, which are less surely assigned, HSE06 gave a value for 7, and was 0.54 eV off on average (8% of the insulator's calculated gap), mostly too low. That missed our marks, but beat predicting no change between like cases. Against 36 measured valence offsets at insulators, HSE06 was 0.73 eV off on average (36% of their size), mostly too low. That missed our marks, but beat predicting no change between like cases. HSE06's isotropic hyperfine couplings were a median of 22% from 9 measured ones. That missed our marks, but beat predicting no change between like cases. No vacancy was annealed. An ionic glass can close up around an ionised one, so charge +2 may reach lower forms, which would raise its levels. In two bulk cells of amorphous IGZO, anneals gained 0.5 to 0.9 eV, though much of that may have been the glass's own ageing."], "members": [{"member": "25%: a vacancy of O, 4.9 Å into the amorphous InGa₃Zn₂O₈ from interface 1, amorphous InGa₃Zn₂O₈ under amorphous Al₂O₃ (at O75, which was bonded to one Ga, one In and one Zn), from the valence edge of amorphous InGa₃Zn₂O₈", "HSE06": 3.37, "HISS": 3.81, "r²SCAN": 3.68}, {"member": "50%: a vacancy of O, 6.4 Å into the amorphous InGaZnO₄ from interface 1, amorphous InGaZnO₄ under amorphous Al₂O₃ (at O75, which was bonded to two In and two Zn), from the valence edge of amorphous InGaZnO₄", "note": "In HSE06's charge +2 every held start rebonded, so that the defect left the site at which it was made, or spread into the glass. A level to a charge that stayed includes that rearrangement, which needn't be undone when the carrier returns. A cell of twice the area moves HSE06's energy of charge +2 by +0.22 eV, so the values aren't converged to better than that.", "HSE06": 3.03, "HISS": 3.5, "r²SCAN": 3.24}, {"member": "75%: a vacancy of O, 6.7 Å into the amorphous In₃GaZn₂O₈ from interface 2, amorphous In₃GaZn₂O₈ over amorphous Al₂O₃ (at O75, which was bonded to four In), from the valence edge of amorphous In₃GaZn₂O₈", "note": "In HSE06's charge +2 every held start rebonded, so that the defect left the site at which it was made, or spread into the glass. A level to a charge that stayed includes that rearrangement, which needn't be undone when the carrier returns. In charge +2 the atoms ended in different forms in HSE06 and r²SCAN, so part of their difference is one of structure. In HSE06's charge +2 the atoms that have moved or rebonded reach nearly or right across the cell, so that form may need its own periodic images. ", "HSE06": 2.55, "HISS": 2.93, "r²SCAN": 2.91}], "agreement": {"margin": 0.05, "all methods": {"on_each_member's_sign": {"agree": 3, "disagree": 0}, "on_each_pair's_order": {"agree": 3, "disagree": 0}}, "HISS against HSE06": {"on_each_member's_sign": {"agree": 3, "disagree": 0}, "on_each_pair's_order": {"agree": 3, "disagree": 0}, "mean_difference": 0.43, "mean_absolute_difference_as_percent_of_the_mean_size": 14.4, "mean_absolute_difference_in_changes_between_members_as_percent_of_their_mean_size": 11.0}, "r²SCAN against HSE06": {"on_each_member's_sign": {"agree": 3, "disagree": 0}, "on_each_pair's_order": {"agree": 3, "disagree": 0}, "mean_difference": 0.293, "mean_absolute_difference_as_percent_of_the_mean_size": 9.8, "mean_absolute_difference_in_changes_between_members_as_percent_of_their_mean_size": 18.3}}}]}